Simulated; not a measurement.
{"material": "amorphous Al₀.₅Si₀.₅O₁.₂₇N₀.₃₂ on monolayer MoSe₂", "family": "amorphous insulators on monolayer channels", "design": {"channel": "MoSe2", "host": "Si", "guest": "Al", "share": 0.5, "nitrogen": 0.2}, "what": "one periodic stack of amorphous Al₀.₅Si₀.₅O₁.₂₇N₀.₃₂ and monolayer MoSe₂, with two interfaces", "formula": "Al28Mo12H8N18O75Se24Si28", "method": "A stack is periodic, with one perfect trigonal prismatic sheet of 12 formula units between the two faces of a film of the insulator. The film was melted and quenched alone by the learned potential PET-MAD, with every mass set to 25 u, and four hydrogens on each face, which extra anions balance (two H₂O in an oxide). Restraints kept it within 21 Å, the anions apart, and each hydrogen on an anion near its face. That potential, with D3's dispersion, laid the sheet on the film and set the stack's height. Then r²SCAN+rVV10 relaxed its atoms for up to about eight steps at Γ, and r²SCAN at one other k-point lined up the sheet and the film's middle by the potentials at their atoms. The insulator's edges are medians over 6 cells of the glass alone, which PET-MAD quenched and r²SCAN relaxed. They are from PBE0 with 1/ε∞ of exact exchange, in one snapshot of PET-MAD's zero-point and 300 K vibrations. The sheet is cut from the 2H crystal, as r²SCAN+rVV10 relaxes that. Its edges are the free sheet's in HSE06, each moved as spin–orbit coupling moves r²SCAN's. The code is our DFT code, but for the crystal, the spin–orbit shifts and the glass's ε∞, which are VASP's.", "check_against_measurements": {"summary": "This method failed its check, against 20 barriers for holes by photoemission on MoS₂ and WS₂ of one or more layers. A change of insulator was 1.31 eV off (root mean square), where 0.5 was allowed and predicting no change gives 1.28. The values were 1.0 eV off, and the worst, one each of TiO₂ and ZnO, 2.5 eV. Three changes of channel on silica were 0.95 eV off, against 0.57. Six conduction edges by internal photoemission were from 0.4 eV too low to 1.4 eV too high. These figures are from before hydrogen was tethered to the anions in the melt. The channel's gap, which the barrier for electrons subtracts, is unchecked, as are the density, the permittivity and the bonds.", "properties": {}}, "caveats": ["The barriers rest on the dipoles of the film's faces, which the potential and the assumed amount of hydrogen set, and the standard errors leave that out. The potential feels no long-range field, and nothing keeps a film unpolarised. So a stack's barriers are for the film's middle, between faces whose own can differ by 2 eV. An insulator that is grown on a sheet may meet it quite differently, and its screening of the sheet's gap isn't included.", "A stack has a gap if r²SCAN gives it over 0.3 eV at its one k-point. The others are averaged in, and the mean is unsound if they are the majority.", "By our own rule, a cell is partly crystallised if its cations' strongest Bragg peak is over half a perfect crystal's. Glassy ones have 0.15 to 0.4 of it, and some lie between.", "The hybrid's gaps of these glasses can miss those of real films by about 2 eV either way. Silica's is 9.9 eV against a measured 8.9 (Afanas'ev and Stesmans, 2000).", "The quick quench leaves defects in some films, such as molecules of water, or silicon with under four anions."], "this_stack": {"electron_barrier_ev": 1.498, "hole_barrier_ev": 3.601, "r2scan_gap_at_one_k_point_ev": 1.986}, "mean_of_all_stacks": {"electron_barrier_ev": 1.979, "hole_barrier_ev": 3.114, "percent_with_a_gap": 93.75}, "partly_crystallised": false, "strongest_bragg_peak_of_the_cations": 0.167, "closest_pair_across_without_hydrogen": {"atoms": "Se–O", "angstrom": 3.06}, "hydrogens_on_no_anion": 0, "oxygens_with_two_or_more_hydrogens": 0, "silicons_with_under_four_anions": 1, "quench_ps": 14.4, "structure_from_learned_potential": {"lattice_angstrom": [[11.46, 0.0, 0.0], [-5.73, 9.924, 0.0], [0.0, 0.0, 27.019]], "sites_fractional": [["Mo", 0.1969, 0.6916, 0.0504], ["Se", 0.8642, 0.3584, 0.9903], ["Se", 0.8636, 0.3589, 0.113], ["Mo", 0.364, 0.0262, 0.0509], ["Se", 0.0296, 0.692, 0.9895], ["Se", 0.0321, 0.6925, 0.112], ["Mo", 0.1975, 0.1918, 0.0517], ["Se", 0.8651, 0.8627, 0.9922], ["Se", 0.8654, 0.859, 0.1138], ["Mo", 0.3647, 0.5258, 0.0511], ["Se", 0.03, 0.1915, 0.9909], ["Se", 0.0321, 0.1933, 0.1133], ["Mo", 0.5323, 0.8589, 0.0511], ["Se", 0.1963, 0.5235, 0.99], ["Se", 0.1981, 0.5267, 0.1123], ["Mo", 0.5312, 0.3589, 0.0515], ["Se", 0.1968, 0.0257, 0.9898], ["Se", 0.1978, 0.0251, 0.1125], ["Mo", 0.699, 0.6929, 0.0523], ["Se", 0.364, 0.3584, 0.9902], ["Se", 0.3649, 0.3598, 0.1123], ["Mo", 0.8643, 0.0265, 0.053], ["Se", 0.5332, 0.6923, 0.9904], ["Se", 0.5307, 0.6922, 0.1128], ["Mo", 0.6973, 0.1921, 0.0517], ["Se", 0.3649, 0.859, 0.9897], ["Se", 0.3647, 0.8589, 0.111], ["Mo", 0.8644, 0.5254, 0.0516], ["Se", 0.5315, 0.1928, 0.9901], ["Se", 0.5298, 0.192, 0.1125], ["Mo", 0.0311, 0.8593, 0.0514], ["Se", 0.6979, 0.5256, 0.9908], ["Se", 0.6979, 0.525, 0.1132], ["Mo", 0.0304, 0.3585, 0.0519], ["Se", 0.6991, 0.0264, 0.9905], ["Se", 0.6957, 0.0251, 0.1133], ["Si", 0.4809, 0.1496, 0.4026], ["O", 0.6183, 0.7153, 0.6415], ["Si", 0.2405, 0.6614, 0.445], ["O", 0.3936, 0.1737, 0.3572], ["Si", 0.7235, 0.0656, 0.8126], ["Si", 0.1584, 0.9902, 0.6171], ["Al", 0.8321, 0.875, 0.847], ["N", 0.3068, 0.8091, 0.4181], ["O", 0.7105, 0.4983, 0.8514], ["Si", 0.3784, 0.1938, 0.6922], ["N", 0.1349, 0.6467, 0.4893], ["Al", 0.1636, 0.2144, 0.6702], ["O", 0.3188, 0.3013, 0.7083], ["O", 0.4974, 0.7853, 0.3703], ["Si", 0.8957, 0.4019, 0.6461], ["Si", 0.6593, 0.7737, 0.6971], ["Al", 0.0677, 0.378, 0.7222], ["O", 0.3731, 0.8746, 0.3168], ["Si", 0.7986, 0.9305, 0.4133], ["O", 0.9383, 0.4045, 0.5196], ["O", 0.2048, 0.2974, 0.6026], ["O", 0.9426, 0.653, 0.2246], ["O", 0.2191, 0.1942, 0.213], ["O", 0.2515, 0.4823, 0.7318], ["N", 0.7412, 0.7598, 0.3949], ["N", 0.1665, 0.9383, 0.4855], ["Si", 0.1856, 0.4913, 0.2949], ["O", 0.9803, 0.6397, 0.8425], ["O", 0.1211, 0.4229, 0.3482], ["O", 0.7189, 0.5214, 0.3932], ["N", 0.1262, 0.9757, 0.38], ["O", 0.1852, 0.4564, 0.5377], ["Al", 0.9884, 0.3519, 0.3878], ["N", 0.4262, 0.1101, 0.2551], ["O", 0.0428, 0.0249, 0.5994], ["O", 0.4666, 0.2113, 0.8266], ["O", 0.3434, 0.4791, 0.8213], ["Si", 0.2292, 0.1445, 0.3641], ["Si", 0.8424, 0.6453, 0.8511], ["O", 0.3158, 0.5602, 0.6211], ["Si", 0.2554, 0.2759, 0.2651], ["O", 0.4714, 0.4736, 0.4532], ["Al", 0.2033, 0.6084, 0.6426], ["O", 0.8477, 0.7458, 0.8032], ["O", 0.1897, 0.0872, 0.7868], ["Al", 0.4873, 0.2542, 0.2949], ["O", 0.8552, 0.5637, 0.7453], ["N", 0.926, 0.7592, 0.4579], ["Al", 0.9797, 0.3123, 0.8251], ["Si", 0.8091, 0.7149, 0.5177], ["O", 0.0555, 0.4615, 0.6666], ["O", 0.5708, 0.0464, 0.8026], ["O", 0.513, 0.0323, 0.3884], ["O", 0.5295, 0.1018, 0.5899], ["O", 0.9816, 0.7126, 0.3585], ["O", 0.3762, 0.6735, 0.8934], ["O", 0.6968, 0.0886, 0.5307], ["Si", 0.8784, 0.0676, 0.722], ["O", 0.4244, 0.9402, 0.5128], ["N", 0.8223, 0.7474, 0.8918], ["Al", 0.3207, 0.9314, 0.4664], ["Al", 0.2746, 0.5746, 0.8466], ["O", 0.1903, 0.3737, 0.2626], ["Si", 0.0862, 0.5219, 0.5338], ["O", 0.1151, 0.8361, 0.6238], ["O", 0.4653, 0.544, 0.368], ["O", 0.2507, 0.6626, 0.7953], ["O", 0.7972, 0.1162, 0.7583], ["N", 0.9379, 0.1459, 0.5266], ["Al", 0.6231, 0.7758, 0.5848], ["Si", 0.0241, 0.1638, 0.4717], ["O", 0.8062, 0.9914, 0.3587], ["Si", 0.4234, 0.8743, 0.371], ["O", 0.8039, 0.3329, 0.6937], ["O", 0.0819, 0.2477, 0.8029], ["O", 0.7662, 0.7255, 0.7148], ["O", 0.8844, 0.5327, 0.6343], ["O", 0.6496, 0.3408, 0.3207], ["O", 0.1425, 0.8525, 0.2879], ["N", 0.6691, 0.307, 0.7734], ["Si", 0.8196, 0.4034, 0.7471], ["N", 0.3992, 0.0978, 0.7359], ["Al", 0.1903, 0.9852, 0.7372], ["Si", 0.7205, 0.3825, 0.3737], ["N", 0.4557, 0.2889, 0.5284], ["O", 0.5129, 0.4502, 0.7743], ["Al", 0.2945, 0.1333, 0.5075], ["Al", 0.3422, 0.6712, 0.7357], ["O", 0.7143, 0.9261, 0.8317], ["Al", 0.0922, 0.6941, 0.2516], ["O", 0.2738, 0.7205, 0.6895], ["Al", 0.0668, 0.5746, 0.8107], ["Al", 0.6034, 0.5836, 0.4094], ["Si", 0.0515, 0.9278, 0.4407], ["O", 0.9227, 0.8669, 0.3056], ["N", 0.9701, 0.4182, 0.7713], ["N", 0.2103, 0.075, 0.6731], ["O", 0.4361, 0.507, 0.5502], ["N", 0.9606, 0.0099, 0.4439], ["O", 0.8626, 0.2869, 0.6065], ["O", 0.2518, 0.8107, 0.2213], ["Si", 0.5407, 0.998, 0.5543], ["Si", 0.4826, 0.6709, 0.3306], ["O", 0.9451, 0.0034, 0.7593], ["Si", 0.884, 0.7197, 0.7456], ["Si", 0.2918, 0.4569, 0.5786], ["O", 0.6723, 0.564, 0.5062], ["Si", 0.0438, 0.8573, 0.331], ["O", 0.2661, 0.5419, 0.4322], ["O", 0.6178, 0.7324, 0.2989], ["O", 0.2497, 0.2645, 0.4013], ["N", 0.0147, 0.207, 0.6959], ["Al", 0.5982, 0.3926, 0.8081], ["O", 0.8644, 0.3918, 0.3803], ["Al", 0.7698, 0.9807, 0.5131], ["O", 0.1127, 0.6118, 0.5859], ["Si", 0.5294, 0.1527, 0.7787], ["O", 0.7588, 0.9399, 0.6917], ["O", 0.1829, 0.164, 0.3102], ["Al", 0.3216, 0.9379, 0.2698], ["O", 0.1676, 0.1897, 0.5021], ["O", 0.4139, 0.3503, 0.2778], ["N", 0.7479, 0.8173, 0.5361], ["O", 0.9903, 0.0173, 0.8533], ["Al", 0.0804, 0.1628, 0.5636], ["O", 0.7094, 0.9542, 0.4527], ["O", 0.2794, 0.0778, 0.5747], ["Al", 0.3599, 0.4256, 0.7566], ["O", 0.6188, 0.2811, 0.4155], ["Si", 0.0567, 0.094, 0.8027], ["Al", 0.3298, 0.4382, 0.4118], ["O", 0.0428, 0.8243, 0.7356], ["O", 0.343, 0.6073, 0.3018], ["Al", 0.8518, 0.2426, 0.5458], ["O", 0.3828, 0.1056, 0.4498], ["O", 0.4745, 0.2667, 0.6462], ["O", 0.0984, 0.4703, 0.8556], ["Al", 0.8566, 0.6868, 0.3989], ["O", 0.8231, 0.192, 0.8481], ["Al", 0.7708, 0.8419, 0.3272], ["O", 0.0176, 0.2728, 0.4358], ["O", 0.5191, 0.7217, 0.7296], ["N", 0.9266, 0.7006, 0.5489], ["Al", 0.994, 0.6767, 0.6039], ["O", 0.1064, 0.5583, 0.2709], ["Al", 0.0506, 0.7522, 0.5008], ["Al", 0.4596, 0.2039, 0.5869], ["O", 0.5494, 0.8721, 0.5768], ["Si", 0.511, 0.4486, 0.5125], ["H", 0.4135, 0.1332, 0.2199], ["H", 0.2974, 0.7951, 0.1943], ["H", 0.1459, 0.1901, 0.194], ["H", 0.8773, 0.5602, 0.2189], ["H", 0.4313, 0.5034, 0.8341], ["H", 0.7523, 0.6996, 0.9182], ["H", 0.3699, 0.1763, 0.8221], ["H", 0.4518, 0.76, 0.8853]]}, "structure_after_r2scan": {"lattice_angstrom": [[11.46, 0.0, 0.0], [-5.73, 9.924, 0.0], [0.0, 0.0, 27.019]], "sites_fractional": [["Mo", 0.2469, 0.7104, 0.0506], ["Se", 0.9136, 0.3774, 0.9897], ["Se", 0.9129, 0.3781, 0.1132], ["Mo", 0.4139, 0.0449, 0.0511], ["Se", 0.08, 0.7112, 0.9892], ["Se", 0.0809, 0.7108, 0.112], ["Mo", 0.2476, 0.2113, 0.0514], ["Se", 0.9158, 0.8806, 0.9906], ["Se", 0.9145, 0.8778, 0.1134], ["Mo", 0.4134, 0.5442, 0.0512], ["Se", 0.0798, 0.2113, 0.9901], ["Se", 0.08, 0.2115, 0.1124], ["Mo", 0.5809, 0.8778, 0.0512], ["Se", 0.2453, 0.5422, 0.9898], ["Se", 0.2474, 0.5452, 0.113], ["Mo", 0.5801, 0.3775, 0.0513], ["Se", 0.2473, 0.0449, 0.9896], ["Se", 0.2477, 0.0444, 0.1128], ["Mo", 0.7482, 0.712, 0.0515], ["Se", 0.4136, 0.3777, 0.9896], ["Se", 0.414, 0.3782, 0.1128], ["Mo", 0.9132, 0.0443, 0.0519], ["Se", 0.5805, 0.7111, 0.9899], ["Se", 0.5806, 0.711, 0.1127], ["Mo", 0.7468, 0.2111, 0.0514], ["Se", 0.4141, 0.8781, 0.9895], ["Se", 0.4137, 0.8773, 0.1121], ["Mo", 0.9138, 0.5442, 0.0512], ["Se", 0.5807, 0.2112, 0.9895], ["Se", 0.5801, 0.2112, 0.1129], ["Mo", 0.0811, 0.8784, 0.0514], ["Se", 0.7471, 0.5437, 0.9902], ["Se", 0.7471, 0.5443, 0.1128], ["Mo", 0.0797, 0.3783, 0.0517], ["Se", 0.7476, 0.0446, 0.9897], ["Se", 0.7462, 0.0442, 0.113], ["Si", 0.4724, 0.1438, 0.4036], ["O", 0.5979, 0.7165, 0.641], ["Si", 0.2353, 0.659, 0.4447], ["O", 0.3844, 0.166, 0.3581], ["Si", 0.7057, 0.0618, 0.8121], ["Si", 0.1431, 0.9843, 0.6179], ["Al", 0.8127, 0.8707, 0.8461], ["N", 0.2991, 0.8066, 0.4178], ["O", 0.6983, 0.4931, 0.8503], ["Si", 0.3612, 0.1881, 0.6932], ["N", 0.1356, 0.6495, 0.4905], ["Al", 0.1466, 0.2082, 0.671], ["O", 0.3012, 0.2954, 0.709], ["O", 0.4893, 0.7812, 0.3712], ["Si", 0.8833, 0.3964, 0.6457], ["Si", 0.6429, 0.7715, 0.6973], ["Al", 0.0514, 0.3715, 0.7236], ["O", 0.3678, 0.8744, 0.3171], ["Si", 0.7851, 0.9205, 0.4156], ["O", 0.9352, 0.4095, 0.5163], ["O", 0.1899, 0.2907, 0.603], ["O", 0.939, 0.6479, 0.2225], ["O", 0.218, 0.1923, 0.2147], ["O", 0.2359, 0.4773, 0.7324], ["N", 0.7314, 0.7516, 0.3967], ["N", 0.1575, 0.9336, 0.4863], ["Si", 0.1775, 0.4862, 0.2963], ["O", 0.9656, 0.6386, 0.8416], ["O", 0.1146, 0.4185, 0.3504], ["O", 0.7089, 0.5148, 0.393], ["N", 0.1175, 0.9689, 0.3806], ["O", 0.1762, 0.4517, 0.5377], ["Al", 0.9785, 0.3448, 0.3887], ["N", 0.4174, 0.1068, 0.255], ["O", 0.027, 0.0174, 0.5995], ["O", 0.453, 0.2085, 0.8266], ["O", 0.3239, 0.4698, 0.8224], ["Si", 0.2204, 0.1373, 0.3647], ["Si", 0.8265, 0.6425, 0.8506], ["O", 0.3042, 0.554, 0.6212], ["Si", 0.2488, 0.272, 0.2666], ["O", 0.4578, 0.4627, 0.4538], ["Al", 0.1905, 0.5996, 0.6435], ["O", 0.8298, 0.7411, 0.8021], ["O", 0.1697, 0.0828, 0.7868], ["Al", 0.4793, 0.2495, 0.2954], ["O", 0.8367, 0.5581, 0.7439], ["N", 0.9191, 0.7517, 0.4575], ["Al", 0.963, 0.3097, 0.8263], ["Si", 0.8021, 0.7046, 0.516], ["O", 0.0422, 0.4545, 0.6669], ["O", 0.5529, 0.0421, 0.8028], ["O", 0.5086, 0.0293, 0.3893], ["O", 0.521, 0.0977, 0.5906], ["O", 0.9737, 0.7055, 0.3584], ["O", 0.3709, 0.6752, 0.8909], ["O", 0.6855, 0.1222, 0.5185], ["Si", 0.8608, 0.064, 0.7216], ["O", 0.4174, 0.9328, 0.5138], ["N", 0.8021, 0.7436, 0.8898], ["Al", 0.3121, 0.926, 0.4674], ["Al", 0.2603, 0.5715, 0.8472], ["O", 0.1816, 0.3681, 0.2644], ["Si", 0.0817, 0.522, 0.5339], ["O", 0.0991, 0.83, 0.6238], ["O", 0.4567, 0.5396, 0.37], ["O", 0.2345, 0.6577, 0.7951], ["O", 0.7777, 0.1114, 0.7573], ["N", 0.918, 0.1372, 0.5274], ["Al", 0.6343, 0.7839, 0.5847], ["Si", 0.0065, 0.1528, 0.4729], ["O", 0.7929, 0.9824, 0.361], ["Si", 0.4174, 0.8722, 0.3711], ["O", 0.7912, 0.3258, 0.6931], ["O", 0.0624, 0.2443, 0.8015], ["O", 0.7503, 0.7219, 0.713], ["O", 0.8718, 0.5276, 0.6348], ["O", 0.6404, 0.3313, 0.3218], ["O", 0.1344, 0.8464, 0.2878], ["N", 0.6512, 0.3019, 0.7715], ["Si", 0.8033, 0.3982, 0.7462], ["N", 0.3797, 0.0907, 0.7366], ["Al", 0.1725, 0.9806, 0.7382], ["Si", 0.711, 0.3758, 0.3746], ["N", 0.4435, 0.2796, 0.5292], ["O", 0.4966, 0.4459, 0.7741], ["Al", 0.28, 0.1257, 0.5091], ["Al", 0.3266, 0.6666, 0.7366], ["O", 0.6952, 0.9216, 0.8303], ["Al", 0.0871, 0.689, 0.2504], ["O", 0.2609, 0.7151, 0.6892], ["Al", 0.0514, 0.5714, 0.8111], ["Al", 0.5939, 0.5759, 0.4116], ["Si", 0.0418, 0.9216, 0.4412], ["O", 0.9136, 0.8607, 0.307], ["N", 0.9537, 0.4149, 0.7716], ["N", 0.1933, 0.0693, 0.6737], ["O", 0.4239, 0.4973, 0.5503], ["N", 0.9484, 0.0011, 0.4447], ["O", 0.8516, 0.2875, 0.6034], ["O", 0.2485, 0.8051, 0.2219], ["Si", 0.5474, 0.0188, 0.5482], ["Si", 0.4744, 0.6654, 0.332], ["O", 0.9253, 0.9982, 0.7592], ["Si", 0.8665, 0.7146, 0.7449], ["Si", 0.2807, 0.4498, 0.579], ["O", 0.6606, 0.5553, 0.504], ["Si", 0.0361, 0.8507, 0.3311], ["O", 0.261, 0.5389, 0.4335], ["O", 0.6091, 0.7265, 0.3001], ["O", 0.2399, 0.2569, 0.402], ["N", 0.997, 0.2017, 0.6953], ["Al", 0.5835, 0.3893, 0.8075], ["O", 0.8554, 0.3857, 0.3813], ["Al", 0.7464, 0.9706, 0.5164], ["O", 0.1031, 0.6066, 0.5867], ["Si", 0.5124, 0.1481, 0.7785], ["O", 0.743, 0.9368, 0.6903], ["O", 0.1743, 0.1571, 0.3108], ["Al", 0.3139, 0.934, 0.2693], ["O", 0.1502, 0.1799, 0.5038], ["O", 0.4062, 0.3477, 0.2816], ["N", 0.7477, 0.8101, 0.5348], ["O", 0.9697, 0.0149, 0.853], ["Al", 0.0618, 0.1557, 0.5647], ["O", 0.6943, 0.9424, 0.455], ["O", 0.2664, 0.0698, 0.5761], ["Al", 0.3418, 0.4184, 0.758], ["O", 0.609, 0.2766, 0.417], ["Si", 0.037, 0.09, 0.8025], ["Al", 0.3185, 0.4306, 0.412], ["O", 0.026, 0.8193, 0.7352], ["O", 0.3344, 0.6026, 0.3035], ["Al", 0.8421, 0.2489, 0.5416], ["O", 0.3737, 0.0992, 0.4506], ["O", 0.4583, 0.2602, 0.6473], ["O", 0.0834, 0.4679, 0.8559], ["Al", 0.8478, 0.6795, 0.3984], ["O", 0.8054, 0.1882, 0.8474], ["Al", 0.7616, 0.8361, 0.3285], ["O", 0.0049, 0.264, 0.4367], ["O", 0.5042, 0.7191, 0.7303], ["N", 0.9163, 0.6858, 0.5474], ["Al", 0.9822, 0.6698, 0.6039], ["O", 0.0982, 0.5534, 0.2727], ["Al", 0.0438, 0.7472, 0.5008], ["Al", 0.446, 0.1966, 0.5884], ["O", 0.6044, 0.9138, 0.5645], ["Si", 0.4991, 0.4391, 0.5126], ["H", 0.4022, 0.1309, 0.2202], ["H", 0.2957, 0.7937, 0.1944], ["H", 0.1577, 0.2004, 0.1918], ["H", 0.8711, 0.5561, 0.2168], ["H", 0.4105, 0.494, 0.8367], ["H", 0.7479, 0.7059, 0.9209], ["H", 0.3561, 0.1734, 0.8242], ["H", 0.4453, 0.7613, 0.8814]]}, "definitions": "The barrier for holes is the channel's valence edge less the insulator's, and that for electrons is the insulator's conduction edge less the channel's. By our own rule, the glass's valence edge passes over one filled level for every 20 anions, which in oxides usually puts it 0.2 to 0.7 eV under the highest, and with nitrogen can put it further. Its conduction edge passes over up to as many empty levels that are spread over fewer than ten atoms.", "run_times": ["r²SCAN and HSE06 on the channel in our DFT code, 2 runs (3 to 12 atoms): 10 to 58 s each on 16 vCPUs (AMD EPYC).", "melt, quench and vibrations of the glass with PET-MAD, 6 runs (124 atoms): 2,225 to 3,241 s each on 4 vCPUs (AMD EPYC).", "r²SCAN relaxation of the glass in our DFT code, 6 runs (124 atoms): 115 to 308 s each on 16 vCPUs (AMD EPYC, Intel Xeon).", "levels of the glass in our DFT code, once with HSE06 and twice with dielectric-dependent PBE0, 6 runs (124 atoms): 202 to 381 s each on 16 vCPUs (AMD EPYC, Intel Xeon).", "melt and quench of the film with PET-MAD, 16 runs (157 atoms): 2,456 to 3,215 s each on 4 vCPUs (AMD EPYC).", "relaxation of the sheet on the film with PET-MAD and D3, 16 runs (193 atoms): 375 to 791 s each on 4 vCPUs (AMD EPYC).", "r²SCAN+rVV10 relaxation of the stack in our DFT code, 16 runs (193 atoms): 83 to 189 s each on 16 vCPUs (AMD EPYC, Intel Xeon)."]}